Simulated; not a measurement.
{"formula": "LiLa2MoO6", "space_group": "P2_1/c", "property": "infrared spectrum", "method": {"name": "r²SCAN+U (U = 2.7 eV on Mo), from the harmonic vibrations at Γ and the Born charges, with those charges from Berry phases, and with the electronic permittivity in HSE06", "program": "dft", "known_error": "In our tests of r²SCAN on 200 measured infrared and Raman lines of 41 crystals, half of the frequencies were within 1.6% and nine in ten within 7%, soft ones worst, but no intensity was compared with a measurement; none of those tests was on a magnet."}, "notes": ["In our tests HSE06's electronic permittivity was 5% below the measured one in MnO, and 7 to 25% below PBEsol+U's in four oxides.", "By symmetry, the optical modes are 12Ag + 12Bg, seen in Raman spectra alone; and 17Au + 16Bu, seen in infrared spectra alone.", "Only a few kinds of bond are examined in naming a mode's motion, so it may also stretch others.", "The lines are at their harmonic, transverse frequencies. Stability away from Γ wasn't calculated. Intensities are areas, averaged over directions and for a mole of the formula as it's written. A relative one has the largest as 100, and is null where symmetry forbids the line. Brackets give the direction of the field that is absorbed. Only the main shares of the kinetic energy are given.", "The remaining notes are on the crystal's structure and ground state.", "The gap in r²SCAN+U may be too narrow, but a U on Mo or W can also open a gap in a crystal that is really a metal.", "r²SCAN+U can choose the wrong magnetic order, or give one to a crystal that really has none.", "A U can give moments to a compound with one d electron that really has none, as it does the metal SrVO₃, and VO₂, whose ions really pair."], "caution": "Some of these results are doubtful; see the notes after them.", "values": {"infrared_active_lines": 33, "strongest_line_cm-1": 314, "its_intensity_km_per_mol": 1072, "total_intensity_km_per_mol": 10688, "highest_polar_longitudinal_frequency_cm-1": 700, "lines": [{"frequency_cm-1": 76, "symmetry": "Au (∥ b)", "relative_intensity": 0, "raman_active": false, "kinetic_energy": "La 71%, Mo 16%"}, {"frequency_cm-1": 84, "symmetry": "Au (∥ b)", "relative_intensity": 0, "raman_active": false, "kinetic_energy": "La 80%"}, {"frequency_cm-1": 94, "symmetry": "Bu (⊥ b)", "relative_intensity": 0, "raman_active": false, "kinetic_energy": "La 74%, Mo 23%"}, {"frequency_cm-1": 94, "symmetry": "Ag", "relative_intensity": null, "raman_active": true, "kinetic_energy": "La 96%"}, {"frequency_cm-1": 99, "symmetry": "Bg", "relative_intensity": null, "raman_active": true, "kinetic_energy": "La 96%"}, {"frequency_cm-1": 121, "symmetry": "Ag", "relative_intensity": null, "raman_active": true, "kinetic_energy": "La 79%, O 21%", "motion": "stretches La–O"}, {"frequency_cm-1": 134, "symmetry": "Bg", "relative_intensity": null, "raman_active": true, "kinetic_energy": "La 93%"}, {"frequency_cm-1": 135, "symmetry": "Ag", "relative_intensity": null, "raman_active": true, "kinetic_energy": "La 85%"}, {"frequency_cm-1": 150, "symmetry": "Bu (⊥ b)", "relative_intensity": 66, "raman_active": false, "kinetic_energy": "O 41%, La 37%, Mo 22%", "motion": "shifts MoO₆ groups"}, {"frequency_cm-1": 156, "symmetry": "Au (∥ b)", "relative_intensity": 63, "raman_active": false, "kinetic_energy": "Mo 34%, O 32%, La 31%", "motion": "shifts MoO₆ groups"}, {"frequency_cm-1": 158, "symmetry": "Bu (⊥ b)", "relative_intensity": 87, "raman_active": false, "kinetic_energy": "O 47%, La 35%, Mo 17%", "motion": "stretches La–O"}, {"frequency_cm-1": 163, "symmetry": "Bg", "relative_intensity": null, "raman_active": true, "kinetic_energy": "La 76%, O 24%"}, {"frequency_cm-1": 174, "symmetry": "Bu (⊥ b)", "relative_intensity": 1, "raman_active": false, "kinetic_energy": "Mo 50%, O 31%, La 18%", "motion": "shifts MoO₆ groups"}, {"frequency_cm-1": 176, "symmetry": "Au (∥ b)", "relative_intensity": 0, "raman_active": false, "kinetic_energy": "O 47%, Mo 27%, La 25%", "motion": "shifts MoO₆ groups"}, {"frequency_cm-1": 177, "symmetry": "Bg", "relative_intensity": null, "raman_active": true, "kinetic_energy": "O 89%", "motion": "turns MoO₆ groups"}, {"frequency_cm-1": 180, "symmetry": "Au (∥ b)", "relative_intensity": 24, "raman_active": false, "kinetic_energy": "Mo 48%, O 35%, La 16%", "motion": "shifts MoO₆ groups"}, {"frequency_cm-1": 192, "symmetry": "Ag", "relative_intensity": null, "raman_active": true, "kinetic_energy": "O 67%, La 33%", "motion": "turns MoO₆ groups"}, {"frequency_cm-1": 209, "symmetry": "Bg", "relative_intensity": null, "raman_active": true, "kinetic_energy": "O 97%", "motion": "turns MoO₆ groups"}, {"frequency_cm-1": 227, "symmetry": "Au (∥ b)", "relative_intensity": 12, "raman_active": false, "kinetic_energy": "Li 58%, O 33%"}, {"frequency_cm-1": 237, "symmetry": "Bu (⊥ b)", "relative_intensity": 24, "raman_active": false, "kinetic_energy": "Li 70%, O 27%"}, {"frequency_cm-1": 241, "symmetry": "Ag", "relative_intensity": null, "raman_active": true, "kinetic_energy": "O 97%", "motion": "turns MoO₆ groups"}, {"frequency_cm-1": 262, "symmetry": "Au (∥ b)", "relative_intensity": 50, "raman_active": false, "kinetic_energy": "O 65%, Li 17%, Mo 15%", "motion": "bends MoO₆ groups"}, {"frequency_cm-1": 264, "symmetry": "Ag", "relative_intensity": null, "raman_active": true, "kinetic_energy": "O 100%", "motion": "stretches La–O"}, {"frequency_cm-1": 272, "symmetry": "Au (∥ b)", "relative_intensity": 1, "raman_active": false, "kinetic_energy": "O 46%, Li 40%", "motion": "stretches La–O"}, {"frequency_cm-1": 277, "symmetry": "Bu (⊥ b)", "relative_intensity": 72, "raman_active": false, "kinetic_energy": "O 75%", "motion": "bends MoO₆ groups"}, {"frequency_cm-1": 277, "symmetry": "Bg", "relative_intensity": null, "raman_active": true, "kinetic_energy": "O 85%, La 15%", "motion": "turns MoO₆ groups"}, {"frequency_cm-1": 285, "symmetry": "Bu (⊥ b)", "relative_intensity": 33, "raman_active": false, "kinetic_energy": "Li 51%, O 33%"}, {"frequency_cm-1": 286, "symmetry": "Au (∥ b)", "relative_intensity": 12, "raman_active": false, "kinetic_energy": "O 64%, Mo 18%", "motion": "bends MoO₆ groups"}, {"frequency_cm-1": 299, "symmetry": "Bu (⊥ b)", "relative_intensity": 15, "raman_active": false, "kinetic_energy": "O 77%", "motion": "bends MoO₆ groups"}, {"frequency_cm-1": 303, "symmetry": "Ag", "relative_intensity": null, "raman_active": true, "kinetic_energy": "O 97%", "motion": "turns MoO₆ groups"}, {"frequency_cm-1": 314, "symmetry": "Bu (⊥ b)", "relative_intensity": 100, "raman_active": false, "kinetic_energy": "O 49%, Mo 30%, Li 17%", "motion": "bends MoO₆ groups"}, {"frequency_cm-1": 320, "symmetry": "Au (∥ b)", "relative_intensity": 12, "raman_active": false, "kinetic_energy": "O 62%, Li 34%", "motion": "bends MoO₆ groups"}, {"frequency_cm-1": 330, "symmetry": "Au (∥ b)", "relative_intensity": 67, "raman_active": false, "kinetic_energy": "O 55%, Mo 24%, Li 18%", "motion": "bends MoO₆ groups"}, {"frequency_cm-1": 336, "symmetry": "Bu (⊥ b)", "relative_intensity": 18, "raman_active": false, "kinetic_energy": "Li 50%, O 37%"}, {"frequency_cm-1": 341, "symmetry": "Bg", "relative_intensity": null, "raman_active": true, "kinetic_energy": "O 99%", "motion": "bends MoO₆ groups"}, {"frequency_cm-1": 349, "symmetry": "Au (∥ b)", "relative_intensity": 9, "raman_active": false, "kinetic_energy": "Li 80%, O 16%"}, {"frequency_cm-1": 359, "symmetry": "Bu (⊥ b)", "relative_intensity": 43, "raman_active": false, "kinetic_energy": "O 57%, Mo 23%, Li 20%", "motion": "bends MoO₆ groups"}, {"frequency_cm-1": 363, "symmetry": "Bu (⊥ b)", "relative_intensity": 75, "raman_active": false, "kinetic_energy": "O 45%, Li 36%, Mo 17%"}, {"frequency_cm-1": 387, "symmetry": "Bg", "relative_intensity": null, "raman_active": true, "kinetic_energy": "O 98%", "motion": "bends MoO₆ groups"}, {"frequency_cm-1": 388, "symmetry": "Ag", "relative_intensity": null, "raman_active": true, "kinetic_energy": "O 100%", "motion": "bends MoO₆ groups"}, {"frequency_cm-1": 397, "symmetry": "Au (∥ b)", "relative_intensity": 25, "raman_active": false, "kinetic_energy": "O 76%, Mo 15%", "motion": "bends MoO₆ groups"}, {"frequency_cm-1": 414, "symmetry": "Ag", "relative_intensity": null, "raman_active": true, "kinetic_energy": "O 100%", "motion": "bends MoO₆ groups"}, {"frequency_cm-1": 426, "symmetry": "Au (∥ b)", "relative_intensity": 2, "raman_active": false, "kinetic_energy": "O 95%", "motion": "bends MoO₆ groups"}, {"frequency_cm-1": 435, "symmetry": "Bg", "relative_intensity": null, "raman_active": true, "kinetic_energy": "O 100%", "motion": "bends MoO₆ groups"}, {"frequency_cm-1": 436, "symmetry": "Bu (⊥ b)", "relative_intensity": 6, "raman_active": false, "kinetic_energy": "O 90%", "motion": "bends MoO₆ groups"}, {"frequency_cm-1": 490, "symmetry": "Ag", "relative_intensity": null, "raman_active": true, "kinetic_energy": "O 100%", "motion": "stretches Mo–O antisymmetrically"}, {"frequency_cm-1": 517, "symmetry": "Ag", "relative_intensity": null, "raman_active": true, "kinetic_energy": "O 100%", "motion": "stretches Mo–O antisymmetrically"}, {"frequency_cm-1": 523, "symmetry": "Bu (⊥ b)", "relative_intensity": 52, "raman_active": false, "kinetic_energy": "O 85%", "motion": "stretches Mo–O antisymmetrically"}, {"frequency_cm-1": 529, "symmetry": "Au (∥ b)", "relative_intensity": 22, "raman_active": false, "kinetic_energy": "O 82%", "motion": "stretches Mo–O antisymmetrically"}, {"frequency_cm-1": 535, "symmetry": "Bg", "relative_intensity": null, "raman_active": true, "kinetic_energy": "O 100%", "motion": "stretches Mo–O antisymmetrically"}, {"frequency_cm-1": 537, "symmetry": "Bu (⊥ b)", "relative_intensity": 25, "raman_active": false, "kinetic_energy": "O 78%", "motion": "stretches Mo–O antisymmetrically"}, {"frequency_cm-1": 554, "symmetry": "Au (∥ b)", "relative_intensity": 26, "raman_active": false, "kinetic_energy": "O 79%", "motion": "stretches Mo–O antisymmetrically"}, {"frequency_cm-1": 565, "symmetry": "Bu (⊥ b)", "relative_intensity": 33, "raman_active": false, "kinetic_energy": "O 84%", "motion": "stretches Mo–O antisymmetrically"}, {"frequency_cm-1": 594, "symmetry": "Bg", "relative_intensity": null, "raman_active": true, "kinetic_energy": "O 98%", "motion": "stretches Mo–O antisymmetrically"}, {"frequency_cm-1": 607, "symmetry": "Au (∥ b)", "relative_intensity": 20, "raman_active": false, "kinetic_energy": "O 76%, Mo 17%", "motion": "stretches Mo–O antisymmetrically"}, {"frequency_cm-1": 706, "symmetry": "Bg", "relative_intensity": null, "raman_active": true, "kinetic_energy": "O 100%", "motion": "stretches Mo–O symmetrically"}, {"frequency_cm-1": 715, "symmetry": "Ag", "relative_intensity": null, "raman_active": true, "kinetic_energy": "O 100%", "motion": "stretches Mo–O symmetrically"}]}, "structure": {"cell": {"a": 5.585, "b": 5.666, "c": 9.655, "beta": 124.3}, "sites": [["Li", "2a", 0, 0, 0], ["La", "4e", 0.2359, 0.0512, 0.7445], ["Mo", "2d", 0.5, 0, 0.5], ["O", "4e", 0.1636, 0.1939, 0.4541], ["O", "4e", 0.269, 0.7228, 0.4537], ["O", "4e", 0.3444, 0.0242, 0.2562]], "relaxed_in": "r²SCAN+U (U = 2.7 eV on Mo)", "starting_structure": "a measured one from the Crystallography Open Database"}, "ground_state": {"method": "r²SCAN+U", "program": "dft", "energy_above_hull_meV_per_atom": 0, "magnetic_order": "ferromagnetic"}, "notes_on_the_results": {"notes": ["The second strongest line, at 158 cm⁻¹, is 87% as strong as the strongest, so a small error could make them change places.", "The Born charges, as means over directions and each element's atoms, are 1.39 for Li, 4.27 for La, 5.69 for Mo and −2.60 for O. A line's dipole needn't follow from the mean Born charges, since their principal values run from −4.02 to −1.81 for O."]}, "run_times": {"this_property": ["r²SCAN+U finite-difference Γ-point phonons with their ground state (20 atoms, 96 k-points, spin-polarised): 23 min on 16 vCPUs (Intel Xeon).", "r²SCAN+U single point with Berry-phase polarisation, 31 runs (20 atoms, 245 k-points, spin-polarised): 69 s to 3.6 min each on 16 vCPUs (Intel Xeon), summing to 66 min.", "HSE06 single point (20 atoms, 36 k-points, spin-polarised): 5.9 min on 16 vCPUs (Intel Xeon).", "HSE06 DFPT permittivity and Born charges with their ground state (20 atoms, 36 k-points, further k-points of its own for the field's response, spin-polarised): 13 min on 32 vCPUs (Intel Xeon).", "Together these used 32 vCPU-hours."]}}